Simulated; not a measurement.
{"formula": "Nb2Co2Zn", "space_group": "P4/mbm", "property": "optical response and colour of a metal", "method": {"name": "r²SCAN", "program": "dft", "known_error": "In our tests on 21 metals, its reflectance near 633 nm missed the measured one by 4 percentage points in the median, but by 19 to 28 in copper, TiN and AuAl₂, and in an earlier test by 38 in VN."}, "notes": ["The spectrum is that of independent particles, without local fields or spin–orbit coupling. The free electrons' damping isn't calculated, but taken as 0.1 eV. The transitions between bands are smeared by 0.1 eV, and their lifetimes, which would smooth peaks and dips, are left out.", "A reflectance is a flat surface's at normal incidence, and the colour is that of its mirror reflection in daylight. They and ε are means over polarisations. The film is free-standing and has that mean ε, and the sunlight is AM1.5G. The sphere is far smaller than the wavelength, and a value for a range is a mean over photon energy. The dip is the lowest clear local minimum from 390 to 750 nm, and its place is only rough.", "These are the figures of the magnetic order that is given, and can change much with that order. The plasma energy and colour can be far off if the moments are false.", "The lowest plasmon is taken as the first energy at which ε₁ rises through zero with an ε₂ under 2, or under 5 if that zero is sharp. The strongest peak of energy loss can lie far higher. Over 8 eV ε₁ often grazes zero, so the plasmon can be many eV wide, and another zero could have counted. Its energy hasn't been tested against measurement.", "The remaining notes are on the crystal's structure and ground state.", "r²SCAN puts the magnetic metals Cr, Fe and Co too low in energy beside many of their compounds, so one that has been made can seem unstable, most of all where that element is among its competing phases.", "r²SCAN can give a metal moments that are too large, or that the real one lacks, and can choose the wrong order."], "structure": {"cell": {"a": 6.896, "c": 3.006}, "sites": [["Nb", "4g", 0.1713, 0.6713, 0], ["Co", "4h", 0.3714, 0.8714, 0.5], ["Zn", "2b", 0, 0, 0.5]], "relaxed_in": "r²SCAN", "starting_structure": "a calculated one from the Alexandria database"}, "values": {"unscreened_plasma_energy_of_free_electrons_eV": 2.73, "least_unscreened_plasma_energy_over_polarisations_eV": 2.57, "polarisation_of_plasmon_and_onset": "along c", "lowest_plasmon_eV": 16.67, "interband_onset_eV": null, "reflectance_percent": {"450 nm": 58, "550 nm": 56, "633 nm": 56, "650 nm": 56}, "permittivity_at_633_nm": {"ε1": 11, "ε2": 31}, "dip_in_reflectance": {"wavelength_nm": 740, "reflectance_percent": 55}, "interband_ε2": {"0.5 eV": 72, "0.75 eV": 46, "1 eV": 36, "1.25 eV": 34, "1.5 eV": 29, "2 eV": 31, "3 eV": 26, "5 eV": 12}, "colour_CIELAB": {"L*": 80, "a*": 0, "b*": -1, "C*": 1}, "sunlight_absorbed_by_an_opaque_piece_percent": 42, "daylight_through_a_10_nm_film_percent": 14, "width_of_hyperbolic_range_eV": 0.0, "absorption_of_a_small_sphere_in_water_um2_per_um3": {"400 to 700 nm": 8.5, "700 to 1350 nm": 3.7}, "mean_interband_ε2_from_800_to_2500_nm": 40}, "ground_state": {"method": "r²SCAN", "program": "dft", "energy_above_hull_meV_per_atom": 86, "magnetic_order": "antiferromagnetic"}, "notes_on_the_results": {"notes": ["The free electrons' plasma energy is 2.73 eV (2.6 across c and 3.0 along c). The plasmon is given for light polarised along c, where the crystal conducts best. That polarisation's ε₁ first rises through zero at 0.63 eV, but with an ε₂ of 55 that is too damped to count as a plasmon. The lowest zero that is sharp, or has little loss, is the plasmon at 16.67 eV.", "For light polarised along c, the ε₂ of the transitions between bands is already over 1 at 0.3 eV, the lowest energy that is looked at, so no onset is given. A clear window, in which it stays under 1 just above the plasmon, is looked for only where the plasmon lies under 5 eV.", "At 633 nm, depending on the polarisation, it reflects 56% across c and 58% along c, a contrast of 3 points by the unrounded values.", "The absorption of a small sphere of it in water has no strong, clear peak between 0.5 and 5 eV, but rises to 42 μm² per μm³ by 5 eV. The sphere's plasmon needs ε₁ near −3.5 and a small ε₂.", "From 0.3 eV, the lowest energy that is looked at, to 0.62 eV, ε₁ is negative for one polarisation and positive for another, and that is the widest of several such stretches. But to count as hyperbolic it has to be larger in size than ε₂ in both, and no such range is 0.05 eV wide. Within that stretch it comes nearest at 0.38 eV, where ε is 13 + 95i across c and −18 + 111i along c."]}, "run_times": {"this_property": ["r²SCAN single point with independent-particle optics (10 atoms, 600 k-points, 300-point k-mesh for the optics, 158 bands, k·p interpolation between the k-points, spin-polarised): 66 s on 16 vCPUs (AMD EPYC)."]}}